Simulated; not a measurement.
{"formula": "Sr3BiP", "space_group": "Pnma", "property": "band gap under pressure", "method": {"name": "r²SCAN+rVV10, from cells of slightly less and more volume with the shape and atoms relaxed, at 0 K", "program": "dft", "known_error": "In our tests of r²SCAN on nine mostly stiff crystals without moments, the gap's dE/d ln V was on average 1.0 eV from the measured one and its dE/dP 7 meV per GPa, though a soft crystal's error per GPa can be many times that."}, "notes": ["The slopes leave out spin–orbit coupling, which can change them.", "The remaining notes are on the crystal's structure and ground state.", "Without spin–orbit coupling, the gap in r²SCAN+rVV10 of a compound of Pb, Bi or Po can be far wider than the real one, as it is in PbTe and Bi₂Te₃.", "With spin–orbit coupling a gap in r²SCAN+rVV10 is usually too narrow, so it needn't be nearer the real one than the gap without."], "structure": {"cell": {"a": 8.311, "b": 11.267, "c": 7.872}, "sites": [["Sr", "4c", 0.043, 0.25, 0.1076], ["Sr", "8d", 0.1959, 0.0546, 0.6923], ["Bi", "4c", 0.4317, 0.25, 0.9802], ["P", "4a", 0, 0, 0]], "relaxed_in": "r²SCAN+rVV10", "starting_structure": "a guess, made by putting other elements into another crystal's structure, and relaxing or resizing it with learned potentials"}, "values": {"gap_slope_with_pressure_meV_per_GPa": 67.2, "gap_slope_with_log_volume_eV": -2.32, "least_direct_gap_slope_with_log_volume_eV": -2.32, "hydrostatic_bulk_modulus_GPa": 34.5}, "ground_state": {"method": "r²SCAN+rVV10", "program": "dft", "energy_above_hull_meV_per_atom": 0, "band_gap_eV": 1.09, "band_gap_with_spin_orbit_eV": 0.85, "magnetic_order": "none"}, "notes_on_the_results": {"notes": ["With 2% less and more volume (steps of 0.02 in ln V), and the shape and atoms relaxed, the pressure changes by +0.72 and −0.66 GPa, which is a bulk modulus of 34.5 GPa. Each 1% of volume changes a by 0.25%, b by 0.35% and c by 0.40%.", "The r²SCAN+rVV10 gap changes by +45 meV when squeezed and by −47 meV when stretched, so dE/d ln V is −2.32 eV and dE/dP is 67.2 meV per GPa.", "The gap stays direct, so the least direct gap has nearly the same slope."]}, "run_times": {"this_property": ["r²SCAN+rVV10 relaxation in a fixed cell, 6 runs (20 atoms, 72 k-points): from 20 s (1 step) to 32 s (4 steps) on 16 vCPUs (AMD EPYC), summing to 2.7 min.", "r²SCAN+rVV10 single point with band energies, 3 runs (20 atoms, 18 k-points): from 7 s (bands at 19 k-points) to 17 s (bands at 42 k-points) on 16 vCPUs (AMD EPYC), summing to 34 s.", "Together these used 53 vCPU-minutes."]}}